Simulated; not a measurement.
{"material": "amorphous Si₅₈B₃₃Zn₉ oxide", "family": "silicate glasses and oxynitrides", "design": {"base": "Si", "second": "Zn", "second_percent": 9, "third": "B", "third_percent": 33, "fourth": null, "fourth_percent": 0, "nitrogen": 0}, "nominal_atomic_percent": {"B": 12.02, "O": 63.57, "Si": 21.13, "Zn": 3.28}, "method": "The learned potential PET-MAD-S 1.6 cooled 6 melts of about 99 atoms (starting temperature 4200 to 4500 K) at 120 K/ps, with its pressure corrected to DFT's, to 45% of their starting temperature, and then to 300 K in a few ps. r²SCAN+rVV10 then relaxed each glass's atoms and volume at 0 K. Springs kept the hot anions from pairing. So fast a quench leaves more disorder than a real glass has, and the composition may really crystallise or unmix. VASP then calculated the cells in r²SCAN+rVV10 at one k-point, without spin. A cell counts as relaxed if no force is over 0.15 eV/Å. A learned potential proposes how the ions follow a strain or a field, and directions in which it slides are pinned. That can leave one cell's modulus a fifth too high. The moduli are Voigt's averages, an upper bound. Neighbours are counted within 1.32 times the cation's usual distance to its three nearest anions, and their means are over the cations. The mean bond length averages each kind of bond's median. The formation energy is from the elements' crystals and molecules, whose runs had their own cutoff and k-meshes, with no correction. The electrons' responses are plain r²SCAN's. The spectrum is of independent electrons on a finer mesh, with the empty bands raised by HSE06's shift. Tauc's line is fitted where α is 30,000 to 200,000 per cm, and no gap is given where it ends well below the cells' lowest transitions. The index is at 633 nm, from ε∞ in a finite field, with that spectrum's dispersion.", "check_against_measurements": {"summary": "Against measurements on dense films and bulk glasses of oxides and oxynitrides, this method's mean error, and its root-mean-square error in a change, were: density 1% low and 5% (45 cases); Young's modulus 18% low and 21% (29 cases); index 1% high and 3% (34 cases); dielectric constant κ 3% low and 37% (76 cases); Tauc gap 13% low and 23% (31 cases, and 1 with no value). Over amorphous materials of all sorts, they were 1% high and 2% for 50 bond lengths, and 1% high and 13% for 53 coordination numbers. No formation energy or thermal conductivity was compared.", "properties": {"density": {"bar": "met", "least_change_taken_as_resolved": "12%"}, "Young's modulus": {"bar": "missed, with an error in a change of 21% (23% among films), against a bar of 11% and 64% for predicting no change", "least_change_taken_as_resolved": "26%"}, "refractive index": {"bar": "missed, with an error in a change of 4.1% among films, against a bar of 3.5% and 19% for predicting no change", "least_change_taken_as_resolved": "7%"}, "dielectric constant κ": {"bar": "missed, with an error in a change of 37% (45% among films), against a bar of 15% and 90% for predicting no change", "least_change_taken_as_resolved": "57%"}, "Tauc gap": {"bar": "missed, with an error in a change of 23%, against a bar of 9% and 39% for predicting no change", "least_change_taken_as_resolved": "26%"}, "mean bond length": {"bar": "missed, with an error in a change of 2.7% among films, against a bar of 2% and 22% for predicting no change", "least_change_taken_as_resolved": "4%"}, "mean coordination number": {"bar": "missed, with an error in a change of 13% (15% among films), against a bar of 10% and 69% for predicting no change", "least_change_taken_as_resolved": "17%"}}}, "density_g_per_cm3": {"mean": 2.316, "standard_error": 0.029, "cells": 6}, "youngs_modulus_gpa": {"mean": 48.905, "standard_error": 3.84, "cells": 5}, "refractive_index": {"mean": 1.487, "standard_error": 0.007, "cells": 4}, "static_dielectric_constant": {"mean": 4.197, "standard_error": 0.06, "cells": 4}, "tauc_gap_ev": {"mean": 6.58, "standard_error": 0.164, "cells": 4}, "mean_coordination": {"mean": 3.664, "standard_error": 0.022, "cells": 6}, "mean_bond_length_angstrom": {"mean": 1.581, "standard_error": 0.007, "cells": 6}, "formation_energy_ev_per_atom": {"mean": -2.728, "standard_error": 0.006, "cells": 6}, "reuss_lower_bound_on_youngs_modulus_gpa": 39.137, "neighbours": {"B": {"O": {"number": 3.056, "median_distance_angstrom": 1.369}}, "O": {"B": {"number": 0.58, "median_distance_angstrom": 1.369}, "Si": {"number": 1.33, "median_distance_angstrom": 1.619}, "Zn": {"number": 0.187, "median_distance_angstrom": 1.967}}, "Si": {"O": {"number": 4.0, "median_distance_angstrom": 1.619}}, "Zn": {"O": {"number": 3.737, "median_distance_angstrom": 1.967}}}, "spectrum": {"note": "Near and below the gap it includes the defect states that so fast a quench leaves.", "photon_energy_ev": [5.6, 6.1, 6.6, 7.1, 7.6, 8.1, 8.6, 9.1, 9.6], "epsilon_2": [0.011, 0.03, 0.065, 0.093, 0.138, 0.2, 0.329, 0.475, 0.829]}, "notes_on_the_results": {"remarks": ["Cell 2 gave no elastic constants. They came out unstable, which this method's noise can cause.", "HSE06's highest filled and lowest empty levels at Γ, which may be a defect's, lie 5.78, 6.01, 5.49, 4.95 eV apart in the cells. It puts the six levels on each side of the gap 1.24 eV further apart, on average, than r²SCAN does.", "Tauc's line is fitted to the cells' mean r²SCAN spectrum of independent electrons, raised by that much, where α is 30,000 to 200,000 cm⁻¹. α first reaches 10,000 cm⁻¹ at 6.25 eV and 100,000 cm⁻¹ at 8.85 eV.", "The cells' own indices are 1.506, 1.471, 1.485, 1.485, and those cells' mean density is 2.295 g/cm³."]}, "run_times": ["melt and quench on the learned potential PET-MAD-S 1.6 (with VASP's single points, to correct its pressure), 6 runs (99 to 101 atoms): 3,593 to 8,481 s each on 4 vCPUs (AMD EPYC, Intel Xeon).", "r²SCAN+rVV10 relaxation in VASP, 6 runs (99 to 101 atoms): 670 to 1,212 s each on 16 vCPUs (AMD EPYC, Intel Xeon).", "r²SCAN response to a field in VASP, 4 runs (99 to 101 atoms): 991 to 2,190 s each on 16 vCPUs (AMD EPYC, Intel Xeon).", "r²SCAN+rVV10 force constants in VASP, 4 runs (99 to 101 atoms): 915 to 1,296 s each on 16 vCPUs (Intel Xeon).", "r²SCAN+rVV10 elastic constants in VASP, 5 runs (99 to 101 atoms): 2,158 to 2,965 s each on 16 vCPUs (AMD EPYC, Intel Xeon).", "HSE06 levels in VASP, 4 runs (99 to 101 atoms): 145 to 199 s each on 16 vCPUs (AMD EPYC, Intel Xeon).", "r²SCAN optical spectrum in VASP, 4 runs (99 to 101 atoms): 432 to 825 s each on 16 vCPUs (AMD EPYC, Intel Xeon).", "r²SCAN response to a field in VASP (again, by damped steps, as the Born charges had missed their sum rule), 3 runs (99 to 101 atoms): 1,603 to 3,248 s each on 16 vCPUs (AMD EPYC, Intel Xeon).", "r²SCAN+rVV10 elastic constants in VASP, with no result: 2,060 s on 16 vCPUs (Intel Xeon)."]}